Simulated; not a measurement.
{"material": "amorphous SiO₂/largely crystalline HfO₂ with an oxide layer of 50% Ce and 50% Gd, at 10.9×10¹⁴ cations/cm²", "family": "thinner and thicker dipole layers between amorphous silica and largely crystalline hafnia", "design": {"dopant": "Ce", "codopant": "Gd", "share": 50, "cations": 12}, "added_cations_1e14_per_cm2": {"Ce": 5.44, "Gd": 5.44}, "method": "Learned potentials made this structure. NEP89 quenched the two films, and PET-MAD relaxed them, and then, with every mass set to 25 u, melted the middle of the stack at 5000 K, held it at 3200 K for 4.5 ps, cooled it to 1400 K in 9 ps and then to 100 K, and relaxed it. r²SCAN in VASP at 420 eV (PAW, Γ point, dipole correction) then relaxed it for up to 12 steps, towards 0.12 eV/Å. Atoms tagged 0 stayed where the potentials put them, and those tagged 2 moved as one body. A threshold shift is the vacuum step of a blank, which is the same stack with a layer of HfO₂, less this stack's. The learned potential is poor for open 4f shells, so it melted Y in place of Gd, and only the DFT relaxation tells the two apart. There Gd is trivalent, with its 4f electrons held in the core, so their levels are left out of the gap. Our DFT code has no PAW file of Eu, Gd or Yb with 4f in the core, so VASP calculated these cells. The undoped ones are our DFT code's. The blank's layer has as many cations as this one. What HSE06 adds to the blank is taken from a blank with eight. No cell was tested for whether bonds still join the silica to the hafnia.", "check_against_measurements": "At this dose the method failed its check. With La, Al and Y, mean shifts from the blank were 0.37 V off, where predicting no shift gives 0.29, though the three came out in the measured order. From the stack with no layer, which wasn't the check's zero, they were 0.20 V off. The measured values were interpolated or scaled from other doses, and the other elements and quantities are unchecked at this one. No measured shift was compared for Ce. Measured with Gd alone, in other stacks: about −0.35 V from a cap of unknown dose, though +0.11 V without the gate's silicon overlayer (Caraveo-Frescas et al., Applied Physics Letters, 2012).", "limits": "There is no silicon channel, gate metal or fixed charge, and the layer was put at the interface by hand. The potentials have no explicit long-range electrostatics. PET-MAD's energies favour large dipoles more than r²SCAN's do, so it probably exaggerates differences between layers. The slab's free faces can set its gap. The melt's height is fixed by an assumed volume for each oxide, which the added thickness mostly repeats.", "note": "This is one small glass. Its step scatters from glass to glass by 0.6 to 1.2 V, depending on the layer, so only the mean of many is a prediction. A state's shares are of its weight inside VASP's PAW spheres, and another division would give other shares.", "zero_of_the_shifts": "The blank only adds HfO₂ to HfO₂, which should shift nothing, yet its vacuum step lies 0.41 ± 0.05 V from that of the stack with no layer, for an unknown cause. So the zero of these shifts is unsure by about that much, and those from the blank were mostly more negative than the measured ones.", "threshold_shift_of_all_cells_V": {"mean": -0.702, "standard_error": 0.07, "cells": 125, "mean_from_the_stack_with_no_layer": -0.285}, "r2SCAN": {"vacuum_step_hafnia_less_silica_eV": 0.835, "slab_gap_eV": 0.226, "highest_filled_state_shares": {"Si": 0.0, "O": 0.94, "Hf": 0.06, "Gd": 0.0, "Ce": 0.0}, "lowest_empty_state_shares": {"Si": 0.0, "O": 0.01, "Hf": 0.0, "Gd": 0.0, "Ce": 0.99}, "threshold_shift_V": -2.828, "largest_force_left_eV_per_angstrom": 0.236, "dopants": {"Ce": {"effective_coordination_number": 4.73, "oxygen_bond_angstrom": 2.213, "share_of_its_oxygens_on_Si": 0.21, "share_of_its_oxygens_on_Hf": 0.64}, "Gd": {"effective_coordination_number": 5.46, "oxygen_bond_angstrom": 2.313, "share_of_its_oxygens_on_Si": 0.42, "share_of_its_oxygens_on_Hf": 0.65}}, "Si_O_Si_bridges": 40, "oxygens_on_one_Si": 16, "O_O_bonds": 0}, "structure_from_the_learned_potentials": {"cell_angstrom": [10.5, 10.5, 31.0], "elements": "Si Si Si O O Si O Si O O O O O Si O Si O Si O O O Si O O Si O O O O O Si Si Si O Si Si O Si O O O O Si O Si O O O O O Si Si O O O Si Si O O O Si O O Si O O O O O O O O O O Hf O Hf Hf Hf O O Hf O O O O O O Hf Hf O Hf Hf O O Hf Hf O O Hf Hf Hf O O O Hf O Hf O Hf Hf O O O O O Hf O O Hf O O O O O O O O O O Hf O O O O O Hf O O Hf O O O Hf Gd Gd O Ce Gd O O O Gd Gd O O Ce O Ce O O O O Ce O O Gd O O O O O O O O Ce Ce", "tags": "011111111000010101011101111100100011001111100111110000000001000010010111211122221121122112212122121221212111221211121122111121211211222121222221111111111111111111111111111111111", "positions_angstrom": [[6.223, 4.49, 6.664], [5.826, 4.329, 9.715], [8.292, 2.843, 10.741], [2.626, 2.209, 11.662], [6.142, 8.82, 13.284], [1.278, 5.675, 10.821], [0.957, 5.057, 9.362], [9.677, 8.721, 13.808], [0.003, 5.545, 11.832], [4.187, 0.811, 6.013], [7.568, 8.087, 6.115], [6.368, 3.982, 8.191], [7.666, 4.291, 5.916], [3.228, 0.658, 11.578], [9.73, 7.758, 7.596], [3.567, 3.621, 11.879], [4.166, 2.169, 8.207], [7.202, 9.885, 12.586], [9.373, 4.705, 7.85], [8.52, 2.539, 12.286], [3.762, 0.224, 13.004], [4.453, 5.038, 18.474], [4.89, 8.663, 6.468], [4.998, 0.053, 16.015], [5.552, 7.358, 12.769], [5.148, 5.776, 9.504], [6.101, 7.418, 11.161], [6.9, 10.132, 11.002], [3.679, 10.112, 8.306], [10.27, 10.38, 7.323], [7.412, 0.092, 9.527], [9.988, 9.17, 8.337], [6.169, 7.696, 6.924], [6.127, 0.39, 8.488], [5.304, 7.368, 9.716], [10.184, 0.761, 15.387], [9.416, 6.224, 5.566], [9.2, 7.764, 6.061], [9.749, 3.35, 10.211], [2.494, 4.825, 11.48], [7.106, 0.561, 13.675], [9.42, 3.516, 20.995], [2.215, 8.613, 10.015], [8.571, 9.499, 9.014], [10.389, 3.931, 8.862], [2.312, 9.946, 10.95], [7.959, 1.612, 9.759], [7.264, 4.174, 10.589], [1.619, 7.276, 10.774], [9.058, 7.252, 14.159], [9.216, 4.729, 6.22], [3.746, 9.859, 6.686], [6.428, 7.874, 8.547], [5.076, 3.48, 6.058], [2.205, 9.547, 6.146], [0.645, 10.102, 5.99], [0.906, 2.618, 6.321], [0.977, 9.071, 8.957], [0.717, 1.18, 5.518], [4.75, 3.576, 10.686], [3.995, 2.358, 6.587], [5.842, 6.102, 6.625], [2.51, 2.918, 6.195], [4.596, 0.791, 8.969], [4.469, 0.814, 10.54], [0.59, 2.769, 7.941], [10.373, 3.712, 5.644], [8.701, 9.151, 12.528], [10.183, 8.895, 5.295], [6.961, 4.253, 16.092], [4.046, 3.777, 13.388], [3.795, 8.04, 9.697], [9.804, 4.585, 23.883], [2.713, 9.793, 20.17], [7.874, 5.881, 15.465], [4.718, 8.621, 18.228], [1.055, 0.45, 24.176], [6.304, 8.359, 25.273], [2.8, 3.112, 25.275], [6.304, 9.833, 23.884], [4.048, 2.84, 21.307], [9.904, 1.653, 21.559], [6.303, 1.86, 23.69], [9.842, 7.925, 18.12], [8.03, 5.894, 22.084], [4.552, 1.816, 25.648], [1.054, 1.821, 25.648], [4.524, 0.351, 22.015], [4.927, 9.191, 20.094], [9.804, 3.114, 25.275], [2.805, 9.835, 23.889], [9.742, 5.439, 21.078], [6.301, 3.111, 25.275], [6.691, 8.073, 20.215], [1.054, 7.069, 25.649], [9.807, 8.363, 25.277], [3.302, 7.818, 17.048], [2.804, 1.863, 23.69], [7.723, 9.703, 18.054], [4.554, 0.449, 24.175], [4.551, 5.697, 24.168], [7.9, 7.684, 18.478], [6.307, 7.109, 23.686], [1.453, 2.943, 21.01], [8.05, 1.816, 25.646], [0.544, 6.162, 17.589], [9.249, 5.679, 16.803], [2.815, 1.208, 21.067], [8.055, 7.066, 25.642], [1.053, 5.702, 24.172], [6.269, 6.12, 21.095], [1.05, 4.263, 25.702], [10.089, 0.873, 19.668], [1.098, 0.515, 22.05], [2.485, 9.839, 17.056], [4.552, 4.257, 25.696], [8.606, 1.084, 18.188], [1.175, 5.69, 21.983], [9.81, 1.865, 23.691], [2.804, 8.361, 25.275], [1.447, 4.128, 17.311], [0.982, 0.921, 14.431], [8.326, 5.961, 19.577], [8.113, 0.899, 21.978], [8.052, 4.258, 25.697], [0.389, 5.144, 19.388], [9.806, 9.835, 23.888], [4.111, 7.768, 21.157], [1.749, 6.499, 15.96], [6.303, 4.582, 23.883], [2.885, 4.469, 21.436], [9.375, 3.004, 18.102], [4.555, 7.064, 25.642], [2.802, 7.112, 23.688], [9.814, 7.115, 23.689], [4.564, 5.456, 22.074], [8.052, 5.697, 24.17], [5.779, 5.82, 19.022], [2.801, 4.585, 23.886], [8.054, 0.447, 24.175], [4.556, 9.506, 25.7], [8.052, 9.507, 25.701], [1.056, 9.511, 25.705], [0.711, 3.166, 18.893], [7.381, 4.077, 18.531], [8.395, 6.062, 12.339], [4.926, 0.736, 19.612], [2.919, 10.442, 14.948], [2.972, 4.204, 15.694], [10.339, 0.559, 16.981], [3.39, 8.319, 15.072], [3.272, 5.018, 19.59], [2.102, 6.959, 13.823], [7.407, 2.635, 14.579], [7.126, 7.477, 16.581], [0.386, 8.285, 20.703], [0.094, 3.313, 13.266], [6.536, 6.289, 13.512], [2.054, 8.164, 21.647], [9.472, 2.169, 14.936], [6.54, 4.077, 20.737], [7.234, 1.982, 19.28], [8.64, 4.612, 13.888], [6.185, 2.073, 21.29], [7.493, 1.266, 16.403], [1.894, 7.534, 18.403], [0.892, 9.562, 18.699], [4.004, 5.787, 17.091], [4.011, 7.066, 12.791], [2.287, 1.702, 18.979], [4.903, 3.527, 18.053], [9.339, 9.866, 14.952], [0.744, 8.608, 13.55], [3.217, 2.074, 15.983], [1.375, 4.525, 14.158], [4.102, 1.362, 17.773], [6.846, 9.759, 15.891]]}, "structure_after_r2SCAN": {"cell_angstrom": [10.5, 10.5, 31.0], "elements": "Si Si Si O O Si O Si O O O O O Si O Si O Si O O O Si O O Si O O O O O Si Si Si O Si Si O Si O O O O Si O Si O O O O O Si Si O O O Si Si O O O Si O O Si O O O O O O O O O O Hf O Hf Hf Hf O O Hf O O O O O O Hf Hf O Hf Hf O O Hf Hf O O Hf Hf Hf O O O Hf O Hf O Hf Hf O O O O O Hf O O Hf O O O O O O O O O O Hf O O O O O Hf O O Hf O O O Hf Gd Gd O Ce Gd O O O Gd Gd O O Ce O Ce O O O O Ce O O Gd O O O O O O O O Ce Ce", "tags": "011111111000010101011101111100100011001111100111110000000001000010010111211122221121122112212122121221212111221211121122111121211211222121222221111111111111111111111111111111111", "positions_angstrom": [[6.223, 4.49, 6.664], [5.809, 4.336, 9.699], [8.258, 2.855, 10.709], [2.611, 2.22, 11.584], [6.052, 8.806, 13.212], [1.308, 5.668, 10.787], [0.981, 5.043, 9.327], [9.63, 8.79, 13.708], [0.016, 5.587, 11.77], [4.187, 0.811, 6.013], [7.568, 8.087, 6.115], [6.368, 3.982, 8.191], [7.666, 4.291, 5.916], [3.216, 0.679, 11.553], [9.73, 7.758, 7.596], [3.564, 3.602, 11.836], [4.166, 2.169, 8.207], [7.114, 9.853, 12.503], [9.373, 4.705, 7.85], [8.441, 2.532, 12.246], [3.748, 0.254, 12.973], [4.334, 5.13, 18.272], [4.89, 8.663, 6.468], [4.812, 0.188, 15.806], [5.518, 7.317, 12.732], [5.118, 5.773, 9.46], [6.115, 7.364, 11.133], [6.83, 10.084, 10.924], [3.679, 10.112, 8.306], [10.27, 10.38, 7.323], [7.405, 0.092, 9.504], [9.988, 9.17, 8.337], [6.169, 7.696, 6.924], [6.127, 0.39, 8.488], [5.297, 7.357, 9.704], [10.016, 0.88, 15.19], [9.416, 6.224, 5.566], [9.2, 7.764, 6.061], [9.722, 3.37, 10.2], [2.525, 4.829, 11.44], [7.006, 0.563, 13.53], [9.355, 3.616, 20.68], [2.228, 8.619, 10.005], [8.571, 9.499, 9.014], [10.389, 3.931, 8.862], [2.315, 9.956, 10.922], [7.963, 1.605, 9.734], [7.249, 4.192, 10.554], [1.642, 7.273, 10.746], [9.113, 7.291, 14.084], [9.216, 4.729, 6.22], [3.746, 9.859, 6.686], [6.428, 7.874, 8.547], [5.076, 3.48, 6.058], [2.205, 9.547, 6.146], [0.645, 10.102, 5.99], [0.906, 2.618, 6.321], [0.977, 9.071, 8.957], [0.717, 1.18, 5.518], [4.741, 3.559, 10.638], [3.995, 2.358, 6.587], [5.842, 6.102, 6.625], [2.51, 2.918, 6.195], [4.596, 0.791, 8.969], [4.472, 0.813, 10.532], [0.59, 2.769, 7.941], [10.373, 3.712, 5.644], [8.601, 9.071, 12.417], [10.183, 8.895, 5.295], [6.862, 4.353, 15.904], [4.135, 3.701, 13.318], [3.805, 8.05, 9.684], [9.706, 4.496, 23.553], [2.679, 9.751, 19.968], [7.839, 5.944, 15.319], [4.68, 8.806, 17.974], [0.957, 0.361, 23.846], [6.206, 8.269, 24.943], [2.702, 3.023, 24.945], [6.206, 9.743, 23.554], [3.947, 2.78, 21.056], [9.82, 1.748, 21.286], [6.205, 1.771, 23.36], [9.807, 8.023, 17.863], [7.903, 5.882, 21.789], [4.454, 1.726, 25.318], [0.955, 1.731, 25.318], [4.444, 0.234, 21.705], [4.921, 9.282, 19.906], [9.705, 3.025, 24.945], [2.707, 9.746, 23.559], [9.661, 5.587, 20.843], [6.202, 3.021, 24.945], [6.664, 8.174, 19.962], [0.956, 6.979, 25.319], [9.708, 8.274, 24.947], [3.219, 7.926, 16.91], [2.706, 1.773, 23.36], [7.665, 9.787, 17.818], [4.455, 0.359, 23.845], [4.453, 5.608, 23.838], [7.871, 7.78, 18.268], [6.208, 7.019, 23.356], [1.339, 2.925, 20.79], [7.951, 1.726, 25.316], [0.474, 6.251, 17.448], [9.173, 5.716, 16.682], [2.709, 1.159, 20.886], [7.956, 6.976, 25.312], [0.955, 5.612, 23.842], [6.116, 6.241, 20.885], [0.951, 4.173, 25.372], [9.942, 0.939, 19.413], [0.954, 0.497, 21.734], [2.329, 9.861, 16.886], [4.454, 4.167, 25.366], [8.501, 1.187, 17.958], [1.12, 5.632, 21.705], [9.711, 1.775, 23.361], [2.706, 8.272, 24.945], [1.384, 4.196, 17.126], [0.769, 1.129, 14.176], [8.3, 6.092, 19.325], [8.02, 0.957, 21.643], [7.954, 4.169, 25.367], [0.312, 5.186, 19.172], [9.708, 9.746, 23.558], [4.24, 7.708, 20.855], [1.622, 6.625, 15.822], [6.204, 4.493, 23.553], [2.794, 4.386, 21.215], [9.331, 3.057, 17.834], [4.457, 6.974, 25.312], [2.704, 7.023, 23.358], [9.716, 7.025, 23.359], [4.439, 5.423, 21.787], [7.954, 5.608, 23.84], [5.66, 5.897, 18.819], [2.702, 4.495, 23.556], [7.955, 0.358, 23.845], [4.458, 9.416, 25.37], [7.954, 9.418, 25.371], [0.958, 9.421, 25.375], [0.617, 3.227, 18.687], [7.385, 4.217, 18.301], [8.395, 6.226, 12.184], [4.906, 0.806, 19.375], [2.698, 10.495, 14.817], [2.997, 4.236, 15.589], [10.245, 0.653, 16.761], [3.333, 8.388, 14.93], [3.157, 5.032, 19.389], [2.001, 7.02, 13.707], [7.15, 2.708, 14.365], [7.079, 7.541, 16.39], [0.247, 8.027, 20.506], [-0.038, 3.394, 13.284], [6.553, 6.301, 13.466], [2.068, 7.927, 21.234], [9.258, 2.289, 14.837], [6.425, 4.179, 20.461], [7.133, 2.108, 18.993], [8.643, 4.694, 13.731], [6.134, 2.176, 21.028], [7.331, 1.322, 16.196], [1.863, 7.567, 18.308], [0.776, 9.653, 18.544], [3.898, 5.945, 16.919], [3.992, 6.976, 12.732], [2.14, 1.659, 18.809], [4.647, 3.631, 17.681], [9.214, 9.965, 14.772], [0.702, 8.781, 13.437], [2.979, 2.063, 15.825], [1.375, 4.569, 14.03], [3.979, 1.425, 17.617], [6.64, 9.817, 15.786]]}, "run_times": ["melt and quench of 2 cells with the learned potential PET-MAD, 64 runs (177 atoms): 2,506 to 5,642 s each on 4 vCPUs (AMD EPYC, Intel Xeon).", "r²SCAN relaxation in VASP, 128 runs (177 atoms): 2,319 to 20,330 s each on 16 vCPUs (AMD EPYC, Intel Xeon).", "HSE06 single point in VASP, 4 runs (177 atoms): 1,984 to 5,320 s each on 16 vCPUs (AMD EPYC)."]}